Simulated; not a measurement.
{"property": "binding of a point defect to a dislocation", "host": "AlN", "host_structure": "wurtzite", "dislocation": "threading screw (c-type) dislocation", "burgers_vector": "[0001], 4.98 Å long", "line": "[0001]", "form": "a bonding from a further search", "defect": "Sc in place of Al", "series": ["Substitutes for Al, and its vacancy, at the threading screw (c-type) dislocation in AlN, by defect", "Sc in place of Al at the dislocations of AlN, by dislocation"], "definition": "The defect's energy in the perfect crystal less that at its best place found at the core, each over the same cell without it, so that a positive value means attraction. The defect is defined by the atoms added and removed, and may take any shape. The main value has the Fermi level at the middle of each method's own gap, and on each side the charge that HSE06 makes stable there, among those found. The cores' own bands keep their filling.", "cell": "A periodic cell of 672 atoms, 10.0 Å long along the line, has two straight dislocations of opposite sign. Each lies 19 Å from the nearest other, and the cell was strained to cancel its mean stress, except along the line. One dislocation takes the defect.", "method": "Plane-wave PAW DFT in our DFT code, at 0 K, with no vibrations or spin–orbit coupling. Every run has a cutoff of 330 eV (the middle of its fade, and below the program's default for many elements) and Gaussian smearing of 0.01 eV. r²SCAN relaxed the structures, at its own lattice. The values in HSE06 and a dielectric-dependent r²SCAN hybrid (23.6% exact exchange, which is 1/ε∞ in r²SCAN) are single points on those. Each supercell's energy follows our DFT code's search for lower electronic states, magnetic ones included. The reference is a perfect supercell of 672 atoms with the same length along the line. Forces are under 0.02 eV/Å, at the k-point (¼, ¼, ¼). Charged cells have Kumagai and Oba's correction, with r²SCAN's static permittivity (a mean of 8.2), and the two cells are aligned by the potential at the atoms farthest from the cores. A charge counts only where our own test finds its carriers bound to the defect, and not spread through the cell or along a core. A carrier that only a hybrid's own relaxation would trap is missed.", "search": "At the core the learned potential PET-MAD made 62 relaxations, from unlike sites and from random leaps. At each charge of the main search another learned potential relaxed 42 starts. DFT relaxed 8 structures: the lowest of those and some sites picked for their strain or bonding, and at other charges its own lowest. The perfect crystal was searched likewise, with 4 in DFT.", "known_errors": "This kind of calculation missed its small check against measurements. In Si, r²SCAN binds neutral O 44% and neutral B 90% more strongly than measured, and neutral Au 53% more weakly, though measurements average over sites. A weaker check of sites, mostly against images of nitride alloys, passed with 9 of 10: in eight cases in GaN, AlN and diamond (four from one experiment) r²SCAN puts the solute on the observed side of the core, as its size alone would, and in GaN it picks the dislocation that gathers more Al, but not the one that gathers more Mg. Binding energies in other hosts, and the charge levels, are unchecked. In 15 repeats, a cell with 1.8 times the atoms changed r²SCAN's binding by 0.025 eV (3%) on average, and by up to 0.08 eV (20%) for a charged dopant in GaAs. In 5, a longer line changed it by 0.016 eV (1%) on average. In 29 random cases, two searches from different seeds, one twice as wide and neither with exchanges of atoms, gave main values within 0.05 eV in 25. For a vacancy and an interstitial in SiC they differed by 0.6 and 0.7 eV (19 and 66%). In 6 cases the energy at some charge differed by over 0.1 eV, so the other charges and the levels are less sure. On 67 bindings in 14 semiconductors, r²SCAN in VASP differed by 0.024 eV (2%) on average, and at most by 0.18 eV (43%), for Cu in InP. That leaves out five in which VASP ended in another spin state, and those in which it gave no value. In 58 tests of r²SCAN, PBEsol and RPBE on small cells, these settings gave forces within 0.5% of those at 600 eV with the default cores.", "charge": {"at_the_core": 0, "in_the_perfect_crystal": 0}, "binding_energy_eV": {"r²SCAN": 2.5, "HSE06": 2.48, "dielectric-dependent r²SCAN hybrid": 2.56}, "agreement": "All find attraction. They span 0.08 eV, or 3% of their mean size.", "by_charge": {"+2": {"r²SCAN at the core": "not calculated", "r²SCAN in the perfect crystal": "leaves holes in a band"}, "+1": {"r²SCAN at the core": "leaves holes in a band", "r²SCAN in the perfect crystal": "not calculated"}, "0": {"r²SCAN at the core": "5 N at 2.17–2.46 Å, 0.0 μB", "r²SCAN in the perfect crystal": "4 N at 2.04–2.08 Å, 0.0 μB", "binding_eV": {"r²SCAN": 2.5, "HSE06": 2.48}}, "−1": {"r²SCAN at the core": "5 N at 2.19–2.42 Å, 1.0 μB", "r²SCAN in the perfect crystal": "leaves electrons in a band"}, "−2": {"r²SCAN at the core": "6 N + 2 Al at 2.30–2.86 Å, 0.0 μB, but not stable while the clean core is neutral, so the core itself may hold these carriers", "r²SCAN in the perfect crystal": "leaves electrons in a band"}}, "charge_levels": {"about": "Transitions between the charges that count, in eV above the perfect crystal's valence edge, so with no shallow, hydrogen-like ones. HSE06 has only the charges that r²SCAN makes stable, or nearly so, in or near its gap, at the core or in the crystal. The core's are given only within the window in which the clean core stays neutral, as judged by the clean array's bands and by opening or forming a bond to trap two carriers, with like trials of one. Here it's narrowed by a deeper trap, which separate runs found by relaxing a guest's charged form without the guest.", "r²SCAN": {"crystal's_gap": 4.91, "in_the_perfect_crystal": "none found", "window": [1.14, 3.24], "at_the_core": {"0/−1": 3.0}, "binding_eV_with_the_Fermi_level_at_the_window's_ends": [2.5, 2.74]}, "HSE06": {"crystal's_gap": 5.59, "in_the_perfect_crystal": "none found", "window": [1.78, 3.77], "at_the_core": {"0/−1": 3.63}, "binding_eV_with_the_Fermi_level_at_the_window's_ends": [2.48, 2.63]}}, "by_place": {"about": "r²SCAN's binding at each unlike place that it relaxed, with the charge 0 there and in the perfect crystal.", "columns": ["x from the core's middle (Å)", "y", "the clean site's volume (% over the crystal's)", "nearest atoms", "binding (eV)"], "rows": [[1.0, -1.6, 18.8, "5 N at 2.17–2.46 Å", 2.5], [-0.1, -0.9, 11.7, "4 N at 1.97–2.41 Å", 0.77], [9.3, 9.9, 0.1, "4 N at 2.04–2.08 Å", 0.03, "between the dislocations"], [-1.9, 2.1, -10.1, "4 N at 1.98–2.04 Å", -0.52]]}, "structures_in_r²SCAN": {"about": "Of the main states. Atoms are given in Å from the guest, with z along the line, and at the core y normal to {1-100}. The crystal's nearest neighbours are 1.89 Å apart. A Löwdin charge depends on its basis, and suits only a comparison of the two places.", "clean_core": {"period_ang": 9.96, "in_9.96_ang_of_line": {"rings_of_3_4_5_or_7_atoms": {"4": 4}, "atoms_without_their_four_usual_neighbours": {"Al bonded to 3 N": 4, "N bonded to 3 Al": 4}}, "shortest_and_longest_bonds_ang": {"Al–N": [1.75, 2.12]}, "least_and_greatest_bond_angle_deg": [82, 162]}, "at_the_core": {"ang_from_the_core's_middle": 1.9, "clean_site's_Voronoi_volume_percent_over_the_crystal's": 18.8, "clean_site's_neighbours": {"N": 3}, "electron's_potential_energy_at_the_clean_site_over_the_far_atoms'_eV": -1.42, "nearest_atoms": "5 N at 2.17–2.46 Å", "ang_off_its_site": 0.4, "host_atoms_that_moved_over_0.3_bonds": 0, "Lowdin_charge_e": 1.34, "moment_added_to_the_cell_muB": 0.0, "atoms": ["Sc 0.00 0.00 0.00", "N 2.02 0.78 -0.07", "N 0.55 -1.97 -0.78", "N 0.64 -0.05 2.14", "N -1.26 0.66 -1.85", "N -2.37 -0.24 0.61", "Al 2.06 0.66 -1.98", "Al -2.71 -0.24 -1.26", "Al 0.60 -1.95 2.31", "Al -1.04 -2.90 -0.53", "N -1.08 2.91 -0.41", "N 0.75 -0.34 -3.12", "Al -0.44 1.00 3.11", "N -0.91 -2.86 1.38"]}, "in_the_perfect_crystal": {"nearest_atoms": "4 N at 2.04–2.08 Å", "ang_off_its_site": 0.07, "host_atoms_that_moved_over_0.3_bonds": 0, "Lowdin_charge_e": 1.18, "moment_added_to_the_cell_muB": 0.0, "relaxation_volume_from_the_cell's_pressure_ang3": 7.1, "atoms": ["Sc 0.00 0.00 0.00", "N 1.70 -0.98 -0.57", "N -1.70 -0.98 -0.57", "N 0.00 1.96 -0.57", "N 0.00 0.00 2.08", "N 0.00 0.00 -2.96", "Al 1.59 -0.92 -2.45", "Al 0.00 1.84 -2.45", "Al -1.59 -0.92 -2.45", "Al 0.00 1.81 2.59", "Al -1.57 -0.90 2.59", "Al 1.57 -0.90 2.59", "Al -1.57 2.74 0.07", "Al 3.16 -0.01 0.07", "Al 1.57 2.74 0.07", "Al -3.16 -0.01 0.07", "Al 1.59 -2.73 0.07", "Al -1.59 -2.73 0.07"]}}, "run_times": ["r²SCAN relaxation of the host alone in the dipole's cell, with a search for lower electronic states, in our DFT code (672 atoms): 553 s on 16 vCPUs (AMD EPYC).", "a search of a defect's sites and shapes, with the learned potential PET-MAD, 2 runs (672 atoms): 312 to 390 s each on 16 vCPUs (Intel Xeon).", "r²SCAN relaxation of the defect in the dipole's cell, with a search for lower electronic states, in our DFT code, 8 runs (672 atoms): 27 to 87 s each on one H100.", "relaxations with a learned potential, and not DFT, 9 runs (672 atoms): 6 to 24 s each on one shared H100.", "r²SCAN relaxation of the host after the guest has left, in the dipole's cell, with a search for lower electronic states, in our DFT code, 4 runs (672 atoms): 23 to 27 s each on one H100.", "HSE06 single point of the defect in the dipole's cell, with a search for lower electronic states, in our DFT code, 3 runs (672 atoms): 39 to 43 s each on one H100.", "HSE06 single point of the host alone in the dipole's cell, with a search for lower electronic states, in our DFT code (672 atoms): 37 s on one H200.", "r²SCAN relaxation of carriers that the clean core traps, in the dipole's cell, with a search for lower electronic states, in our DFT code, 11 runs (672 atoms): 645 to 8,561 s each on 16 vCPUs (AMD EPYC, Intel Xeon).", "r²SCAN relaxation of the host after the guest has left, in the dipole's cell, with a search for lower electronic states, in our DFT code, 3 runs (672 atoms): 529 to 1,340 s each on 16 vCPUs (AMD EPYC, Intel Xeon).", "HSE06 single point of carriers that the clean core traps, in the dipole's cell, with a search for lower electronic states, in our DFT code, 4 runs (672 atoms): 1,423 to 1,816 s each on 32 vCPUs (AMD EPYC 9755, Intel Xeon).", "dielectric-dependent r²SCAN hybrid single point of the defect in the dipole's cell, with a search for lower electronic states, in our DFT code (672 atoms): 54 s on one H100.", "dielectric-dependent r²SCAN hybrid single point of the host alone in the dipole's cell, with a search for lower electronic states, in our DFT code (672 atoms): 53 s on one H200.", "r²SCAN relaxation of the host alone in the perfect supercell, with a search for lower electronic states, in our DFT code (672 atoms): 371 s on 16 vCPUs (AMD EPYC).", "r²SCAN relaxation of the defect in the perfect supercell, with a search for lower electronic states, in our DFT code, 4 runs (672 atoms): 26 to 77 s each on one H100.", "HSE06 single point of the defect in the perfect supercell, with a search for lower electronic states, in our DFT code (672 atoms): 41 s on one H100.", "HSE06 single point of the host alone in the perfect supercell, with a search for lower electronic states, in our DFT code (672 atoms): 45 s on one H200.", "dielectric-dependent r²SCAN hybrid single point of the defect in the perfect supercell, with a search for lower electronic states, in our DFT code (672 atoms): 54 s on one H100.", "dielectric-dependent r²SCAN hybrid single point of the host alone in the perfect supercell, with a search for lower electronic states, in our DFT code (672 atoms): 54 s on one H200."]}